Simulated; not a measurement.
{"formula": "Pd4CuGaP", "space_group": "P4/mmm", "property": "relaxed structure and formation energy", "method": {"name": "r²SCAN", "program": "dft", "known_error": "On alloys and other crystals with few anions or none in our tests, it missed measured formation enthalpies by 0.05 eV per atom and volumes by 1.5% on average. Its competing phases and elements may have used any of our builds. Put on one zero, their energies agreed within 0.13 meV per atom in nine of ten, but about one magnetic run in fifty ended in another state."}, "notes": ["A learned potential took the relaxation's first steps, and DFT finished it. No distortion of lower symmetry was looked for, except any that an order of spins or orbitals brings, so the crystal may be unstable against one.", "The hull is built from a list of measured and predicted phases of these elements, in the same method. Most of those were relaxed by a learned potential and then loosely by DFT, which in a few left the potential's cell as it was.", "In our tests the cohesive energies of 22 transition metals missed by 0.4 eV per atom on average, and a compound carries its elements' errors in proportion.", "The states at the Fermi level are averaged over about 0.1 eV.", "Our list of phases has no other structure of this formula, so none was compared."], "values": {"formation_energy_eV_per_atom": -0.486, "energy_above_hull_meV_per_atom": 23, "cohesive_energy_eV_per_atom": 4.27, "band_gap_eV": 0.0, "states_at_fermi_level_per_eV_per_atom": 0.35, "unenhanced_sommerfeld_coefficient_mJ_per_K2_per_mol_of_atoms": 0.82, "density_g_per_cm3": 9.74, "volume_Å3_per_atom": 14.37, "magnetic_order": "none", "dimensions_of_bonding": 3, "is_polar": false, "nearest_neighbours_Å": {"Pd–P": 2.44, "Pd–Cu": 2.68, "Pd–Ga": 2.68}, "neighbours": {"Pd": "2 P at 2.44 Å, 2 Cu at 2.68 Å, 2 Ga at 2.68 Å and 5 Pd (4 at 2.78 and 1 at 2.88 Å)", "Cu": "8 Pd at 2.68 Å and 4 Ga at 2.78 Å [cuboctahedron]", "Ga": "8 Pd at 2.68 Å and 4 Cu at 2.78 Å [cuboctahedron]", "P": "8 Pd at 2.44 Å [PPd₈ cube]"}, "shortest_distances_of_other_pairs_Å": {"Cu–Cu": 3.93, "Ga–Ga": 3.93}, "lowest_mixture_of_other_formulas": [{"formula": "Pd5GaP", "space_group": "P4/mmm", "share_of_atoms": 0.429, "formation_energy_eV_per_atom": -0.585, "structure_is_from": "the Materials Project"}, {"formula": "Pd6Ga2P", "space_group": "P-62m", "share_of_atoms": 0.367, "formation_energy_eV_per_atom": -0.62, "structure_is_from": "Alexandria"}, {"formula": "Cu", "share_of_atoms": 0.143}, {"formula": "PdP2", "space_group": "C2/c", "share_of_atoms": 0.061, "formation_energy_eV_per_atom": -0.497, "structure_is_from": "the Materials Project"}], "energy_above_that_mixture_meV_per_atom": 23}, "structure": {"cell": {"a": 3.928, "c": 6.518}, "sites": [["Pd", "4i", 0, 0.5, 0.2791], ["Cu", "1a", 0, 0, 0], ["Ga", "1c", 0.5, 0.5, 0], ["P", "1b", 0, 0, 0.5]], "relaxed_in": "r²SCAN", "before_relaxation": {"source": "a calculated one, made by putting other elements into a structure from the Materials Project or the Crystallography Open Database and relaxing it with the learned potential PET-OMat", "space_group": "P4/mmm", "cell": {"a": 3.932, "c": 6.662}, "sites": [["Pd", "4i", 0, 0.5, 0.2808], ["Cu", "1a", 0, 0, 0], ["Ga", "1c", 0.5, 0.5, 0], ["P", "1b", 0, 0, 0.5]]}}, "notes_on_the_results": {"notes": ["The formation energy is relative to fcc Pd (ferromagnetic in r²SCAN, unlike the real metal; the moments lower that metal by about 10 meV per Pd atom), fcc Cu, α-Ga and black P (measured enthalpies usually start from red P or else from white P, which lies higher).", "No lower state came from starting with parallel spins."]}, "run_times": {"relaxation_and_ground_state": ["The learned potential PET-MAD, first guess at the structure, which DFT may not use (7 atoms): 17 s on 4 vCPUs (AMD EPYC).", "r²SCAN single point, 5 runs (7 atoms): from 7 s (384 k-points, light settings) to 13 s (96 k-points, spin-polarised) on 4 vCPUs (AMD EPYC), summing to 55 s.", "r²SCAN relaxation (7 atoms, 384 k-points, 6 steps): 12 s on 4 vCPUs (AMD EPYC).", "r²SCAN relaxation (7 atoms, 810 k-points, 4 steps): 10 s on 16 vCPUs (AMD EPYC).", "r²SCAN single point with band energies (7 atoms, 400 k-points, bands at 209 k-points): 12 s on 4 vCPUs (AMD EPYC).", "Together these used 9.1 vCPU-minutes."]}}